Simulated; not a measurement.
{"formula": "NiCr2S4", "space_group": "C2/m", "property": "band gap", "method": {"name": "HSE06, without phonons or spin–orbit coupling", "program": "dft", "known_error": "In our tests on 44 magnetic insulators of 3d metals, HSE06 missed the measured gap, mostly an edge of absorption, by 0.7 eV on average, and was usually too wide."}, "notes": ["Whether the gap is direct is judged in the zone of the magnetic cell, which is twice as large as the crystal's primitive cell and folds its bands.", "HSE06 can open a false gap in a magnetic chalcogenide, pnictide or intermetallic compound of V, Cr, Fe, Co or Ni that is really a metal, or make a real gap far too wide: in one of our tests three times the measured one.", "The remaining notes are on the crystal's structure and ground state.", "A non-collinear magnetic order, of which none was calculated, may be lower.", "r²SCAN's large moments can open a gap in a chalcogenide or pnictide of Fe, Co or Ni that is really a metal, as FeSe is, though a real gap may also be over twice as wide.", "r²SCAN can choose the wrong magnetic order, or give one to a crystal that really has none."], "caution": "The crystal's structure or ground state is in some doubt; see the notes after the results.", "structure": {"cell": {"a": 12.468, "b": 3.445, "c": 5.898, "beta": 116.99}, "sites": [["Ni", "2a", 0, 0, 0], ["Cr", "4i", 0.262, 0, 0.2817], ["S", "4i", 0.1208, 0, 0.4475], ["S", "4i", 0.3656, 0, 0.0214]], "relaxed_in": "r²SCAN", "starting_structure": "a measured one from the Crystallography Open Database"}, "values": {"band_gap_eV": 1.58, "gap_type": "indirect", "least_direct_gap_eV": 1.64}, "ground_state": {"method": "r²SCAN", "program": "dft", "energy_above_hull_meV_per_atom": 0, "band_gap_eV": 0.44, "magnetic_order": "antiferromagnetic", "kind_of_order_is_decided_in_this_method": false}, "notes_on_the_results": {"notes": ["The remaining notes are on the crystal's structure and ground state.", "The magnetic order is undecided, since the lowest states are too close to rank with confidence."]}, "run_times": {"this_property": ["HSE06 single point with band energies (14 atoms, 36 k-points, bands at 3 k-points, spin-polarised): 2.8 min on 16 vCPUs (Intel Xeon)."]}}